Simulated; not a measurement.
{"series": "Guests put into the same voids of amorphous Ta₅₀N₃₂O₁₈, in which only the guest changes", "guest": "Na", "host": "amorphous Ta₅₀N₃₂O₁₈", "what": "One extra Na atom, put in turn into each cell's roomiest void and the roomiest that lies 4.5 Å or more from that, and the lowest way that was found out of the place in which it comes to rest. That can be the site of a host atom, which it has pushed away. These are single hops, often uphill or with neighbours moving too, and not a path across the film.", "method": "Plane-wave PAW DFT in our DFT code, in neutral cells at the host's own lattice, with a Gaussian smearing of 0.1 eV and no vibrational terms. r²SCAN relaxed the atoms to about 0.025 eV/Å, and ran climbing-image elastic bands to 0.06, at the one k-point (¼, ¼, ¼) and without the program's default test that a top has only one unstable direction. Its energies are single points with a search for lower electronic states, on a shifted 2×2×2 mesh, with a smooth cutoff centred on 540 eV, and are extrapolated to no smearing. PBEsol and RPBE have the same structures, scaled to the host's volume in that functional, with no relaxation or search of their own, so a very low barrier can come out negative. They start from r²SCAN's state, or for a foreign guest from V to Ni afresh, with a moment on it.", "search": "The learned potential PET-MAD-S 1.6 let the guest fall, up to six times, to any lower state that it found within 2 Å or behind a barrier under 0.3 eV. It then pulled it in up to 16 directions until it rested in a well 2 Å or more away, and relaxed up to six of those paths. r²SCAN ran up to four of the lowest. From r²SCAN's start, another learned potential then made bands to up to 32 points around the guest, and r²SCAN ran up to three of the lowest. Where r²SCAN met a lower start, both searches proposed again from there, for up to six rounds in all. r²SCAN's lowest band from the last start that moves the guest 1.8 Å or more is given, with any that ends in a well preferred.", "definitions": "The solution energy is the cell's with the guest, less the host's and that of an atom of the guest's element. Where the host relaxed to a lower state once the guest was taken out, that state is the reference (host_settled_by_eV). The barrier is the path's top over its start, and the top over the element is the sum of those two. Any settling of the glass along the path counts in its top and end. An element's reference is its crystal, relaxed in each functional: body-centred cubic Na. A rate is (kT/h) exp(−barrier/kT), with that prefactor assumed, for a guest that is already at the start. It ignores the hop back, and so is no rate of diffusion. Neighbours lie within 0.45 Å of the sum of the two covalent radii. Charges and volumes are Bader's, and are null where the program warned of unstable basins at or beside the guest, and for Be, whose charges proved erratic. Moments are Hirshfeld's, and in a host that is otherwise no magnet a small one on the cell alone may be an artefact. atoms_near lists those within 3.6 Å of the guest, by their x, y and z from it in Å. band is at the one k-point, and gives each image's distance of the guest from its start in Å, and its energy in eV. Of the other bands, an unfinished one was usually stopped as too high, so its top is no saddle, and one to no well ends under 0.05 eV below its top. band's_warnings are the program's own codes. estimated_change_at_a_relaxed_volume_eV comes from the pressures and the bulk modulus, and isn't included in any value.", "lab_check": "This missed its check. It rests on three loose measurements of Cu's activation energy, with a mark of 25% on average. The last probably includes the energy of solution, and our mean top over the element is 58% under it. We found no value that we could use for amorphous Ta–N, Ta–Si–N, Ti–Si–N, W–N or a carbide. In 32 scored cases in metallic glasses the same barrier was on average 53% off, and too low in all. So these single hops' barriers and rates shouldn't be taken for those of long-range diffusion. No solution energy was checked.", "known_errors": "Sites differ, so in nitrides and carbides a case's mean solution energy has a standard error of about 0.24 eV (34% of its typical size), and its mean barrier one of 0.23 eV (18%). In other hosts those are 0.16 eV (26%) and 0.18 eV (16%). A missed path leaves a barrier too high, and a missed site leaves a solution energy too high and usually its barrier too low. A settling of the glass that no run exposed counts as binding, and leaves a solution energy too low. The later rounds of the search lowered the first round's top by over 0.1 eV in 161 of 791 voids. In 5% of hops the motion across the top is chiefly the host's, so the barrier of the guest's own step may differ. In 15 cases, a search twice as hard from another seed moved 90 solution energies by a mean of 0.24 eV (31% of their mean size): 22 down and 14 up by over 0.1 eV, and at worst by 2.0. It moved 88 barriers by a mean of 0.29 eV (22% of their mean size): 22 down and 24 up by over 0.1 eV, and at worst by 2.5. It moved those 15 cases' mean barriers by a mean of 0.16 eV (12% of their mean size). Going from the one k-point to the mesh moved 1309 barriers of voids and vacancies by a mean of 0.05 eV (5% of their mean size), and a 3×3×3 mesh then moved 16 voids' barriers by a mean of 0.02 eV (1% of their mean size). VASP's r²SCAN, on the same structures, differed from 23 barriers by a mean of 0.005 eV (0.5% of their mean size). The test of a top's order left 13 voids' barriers unchanged, 12 of them in metallic glasses. Three more, in trial cells of nitrides, gave no comparison, as the repeat found a lower start. No larger cell was tried.", "the_host": {"cells": "3 periodic cells with no surface, chosen from four or five for a low energy and no strong Bragg peak, though so small a cell can be partly ordered or demixed. Learned potentials quenched them from the melt (NEP89, under 1 GPa, at about 100 and 600 K/ps; PET-MAD-S 1.6 at about 300 K/ps), with springs to keep hot anions from pairing. The learned PET-MAD-S 1.6 annealed each briefly and kept whichever of 410 or more local disturbances, swaps of unlike atoms among them, lowered it, and r²SCAN relaxed it to about zero stress. Such a glass can still settle further, and a deposited film can be more porous, less pure or crystalline.", "atoms_in_a_cell": {"N": 36, "O": 20, "Ta": 56}, "in_r²SCAN_without_spin": {"density_g_cm3": 13.16, "one_cell's_rough_bulk_modulus_GPa": 230, "states_at_the_Fermi_level_per_eV_and_atom": 0.28, "mean_Bader_charges_e": {"N": -1.71, "O": -1.29, "Ta": 1.56}}}, "over_the_voids": {"solution_energy_eV": {"count": 6, "mean": {"r²SCAN": -0.97, "PBEsol": -0.84, "RPBE": -0.5}, "r²SCAN's_range": [-1.62, 0.48], "r²SCAN's_standard_error": 0.32, "methods'_agreement_beyond_0.05_eV": {"on_each_member's_sign": {"agree": 6, "disagree": 0}, "on_each_pair's_order": {"agree": 14, "disagree": 0, "too_close_to_tell": 1}}}, "barrier_eV": {"count": 6, "mean": {"r²SCAN": 2.97, "PBEsol": 2.94, "RPBE": 2.71}, "r²SCAN's_range": [0.76, 5.49], "r²SCAN's_standard_error": 0.78, "methods'_agreement_beyond_0.05_eV": {"on_each_member's_sign": {"agree": 6, "disagree": 0}, "on_each_pair's_order": {"agree": 15, "disagree": 0}}}, "top_over_the_element_eV": {"count": 6, "mean": {"r²SCAN": 2.0, "PBEsol": 2.09, "RPBE": 2.21}, "r²SCAN's_range": [-0.1, 3.89], "r²SCAN's_standard_error": 0.59, "methods'_agreement_beyond_0.05_eV": {"on_each_member's_sign": {"agree": 5, "disagree": 1}, "on_each_pair's_order": {"agree": 15, "disagree": 0}}}}, "voids": [{"cell": 1, "solution_energy_eV": {"r²SCAN": 0.48, "PBEsol": 0.58, "RPBE": 0.76}, "barrier_eV": {"r²SCAN": 1.32, "PBEsol": 1.28, "RPBE": 1.16}, "top_over_the_element_eV": {"r²SCAN": 1.81, "PBEsol": 1.86, "RPBE": 1.93}, "end_over_start_eV": {"r²SCAN": -0.62, "PBEsol": -0.68, "RPBE": -0.56}, "log10_of_the_hop's_rate_per_s": {"100 °C": {"r²SCAN": -5.0, "PBEsol": -4.4, "RPBE": -2.8, "spread": 2.2}, "400 °C": {"r²SCAN": 3.2, "PBEsol": 3.6, "RPBE": 4.4, "spread": 1.2}}, "in_r²SCAN": {"start's_distance_from_the_void_Å": 0.3, "at_the_start": {"neighbours": {"N": {"count": 2, "shortest_Å": 2.42, "mean_Å": 2.57}, "O": {"count": 4, "shortest_Å": 2.08, "mean_Å": 2.3}, "Ta": {"count": 10, "shortest_Å": 2.9, "mean_Å": 3.12}}, "charge_e": 0.81, "volume_Å³": 6.6, "moment_μB": 0.0}, "host_atoms_displaced_over_1_Å_at_the_start": {}, "rise_in_the_cell's_pressure_on_insertion_GPa": 1.61, "estimated_change_at_a_relaxed_volume_eV": {"solution_energy": -0.05, "barrier": -0.03}, "at_the_top": {"neighbours": {"O": {"count": 6, "shortest_Å": 2.15, "mean_Å": 2.33}, "Ta": {"count": 9, "shortest_Å": 2.74, "mean_Å": 3.25}}, "charge_e": 0.84, "volume_Å³": 6.9, "moment_μB": 0.0}, "moving_most_across_the_top": "Ta, 3.3 Å from the guest", "at_the_end": {"neighbours": {"O": {"count": 7, "shortest_Å": 2.15, "mean_Å": 2.28}, "Ta": {"count": 9, "shortest_Å": 3.07, "mean_Å": 3.35}}, "charge_e": 0.87, "volume_Å³": 6.8, "moment_μB": 0.0}, "jump_Å": 2.53, "neighbours_left_behind": 9, "other_atoms_that_moved_over_1_Å": ["Ta 2.5"], "band": [[0.0, 0.0], [0.3, 0.15], [0.1, 0.29], [0.1, 0.98], [0.2, 1.01], [0.5, 1.0], [0.8, 1.34], [1.1, 0.73], [1.8, 0.15], [2.5, -0.52]], "other_bands'_tops_eV": ["1.34", "2.28 (unfinished)", "3.40 (unfinished)"], "moved_with_spin": false, "rise_in_the_cell's_pressure_from_start_to_top_GPa": 0.46}}, {"cell": 1, "doubts": ["Some of these results are doubtful; see the notes after them."], "solution_energy_eV": {"r²SCAN": -0.85, "PBEsol": -0.7, "RPBE": -0.34}, "barrier_eV": {"r²SCAN": 0.76, "PBEsol": 0.77, "RPBE": 0.67}, "top_over_the_element_eV": {"r²SCAN": -0.1, "PBEsol": 0.06, "RPBE": 0.33}, "end_over_start_eV": {"r²SCAN": 0.35, "PBEsol": 0.41, "RPBE": 0.23}, "log10_of_the_hop's_rate_per_s": {"100 °C": {"r²SCAN": 2.7, "PBEsol": 2.5, "RPBE": 3.8, "spread": 1.3}, "400 °C": {"r²SCAN": 7.5, "PBEsol": 7.4, "RPBE": 8.1, "spread": 0.7}}, "host_settled_by_eV": {"r²SCAN": 0.89}, "in_r²SCAN": {"start's_distance_from_the_void_Å": 1.7, "at_the_start": {"neighbours": {"N": {"count": 1, "shortest_Å": 2.62, "mean_Å": 2.62}, "O": {"count": 4, "shortest_Å": 2.09, "mean_Å": 2.24}, "Ta": {"count": 8, "shortest_Å": 2.82, "mean_Å": 3.4}}, "charge_e": 0.86, "volume_Å³": 7.6, "moment_μB": 0.0}, "host_atoms_displaced_over_1_Å_at_the_start": {"N": 1}, "rise_in_the_cell's_pressure_on_insertion_GPa": 0.93, "estimated_change_at_a_relaxed_volume_eV": {"solution_energy": -0.04, "barrier": -0.11}, "at_the_top": {"neighbours": {"N": {"count": 1, "shortest_Å": 2.61, "mean_Å": 2.61}, "O": {"count": 4, "shortest_Å": 1.99, "mean_Å": 2.09}, "Ta": {"count": 8, "shortest_Å": 2.98, "mean_Å": 3.31}}, "charge_e": 0.86, "volume_Å³": 7.4, "moment_μB": 0.0}, "moving_most_across_the_top": "the guest", "at_the_end": {"neighbours": {"N": {"count": 1, "shortest_Å": 2.47, "mean_Å": 2.47}, "O": {"count": 4, "shortest_Å": 2.01, "mean_Å": 2.16}, "Ta": {"count": 9, "shortest_Å": 2.92, "mean_Å": 3.28}}, "charge_e": 0.85, "volume_Å³": 7.1, "moment_μB": 0.0}, "jump_Å": 2.61, "neighbours_left_behind": 8, "other_atoms_that_moved_over_1_Å": ["O 1.6", "Ta 1.4"], "band": [[0.0, 0.0], [0.1, 0.3], [0.1, 0.27], [0.1, 0.12], [0.1, 0.24], [0.7, 0.4], [1.4, 0.55], [2.0], [2.5, 0.58], [2.6, 0.42], [2.6, 0.22]], "other_bands'_tops_eV": ["1.46"], "moved_with_spin": false, "rise_in_the_cell's_pressure_from_start_to_top_GPa": 1.26}, "notes_on_the_results": {"doubts": ["The host settled by 0.9 eV around this guest, so its cell is no longer quite the one that other guests met."]}}, {"cell": 2, "doubts": ["Some of these results are doubtful; see the notes after them."], "solution_energy_eV": {"r²SCAN": -1.05, "PBEsol": -0.88, "RPBE": -0.52}, "barrier_eV": {"r²SCAN": 2.97, "PBEsol": 2.97, "RPBE": 2.82}, "top_over_the_element_eV": {"r²SCAN": 1.92, "PBEsol": 2.09, "RPBE": 2.3}, "end_over_start_eV": {"r²SCAN": 0.99, "PBEsol": 0.84, "RPBE": 0.87}, "log10_of_the_hop's_rate_per_s": {"100 °C": {"r²SCAN": -27.3, "PBEsol": -27.2, "RPBE": -25.3, "spread": 2.0}, "400 °C": {"r²SCAN": -9.1, "PBEsol": -9.1, "RPBE": -8.0, "spread": 1.1}}, "host_settled_by_eV": {"r²SCAN": 1.28}, "in_r²SCAN": {"start's_distance_from_the_void_Å": 0.8, "at_the_start": {"neighbours": {"O": {"count": 5, "shortest_Å": 2.06, "mean_Å": 2.28}, "Ta": {"count": 10, "shortest_Å": 3.03, "mean_Å": 3.44}}, "charge_e": 0.87, "volume_Å³": 7.4, "moment_μB": 0.0}, "host_atoms_displaced_over_1_Å_at_the_start": {"O": 1, "Ta": 2}, "rise_in_the_cell's_pressure_on_insertion_GPa": 0.88, "estimated_change_at_a_relaxed_volume_eV": {"solution_energy": -0.01, "barrier": -0.04}, "at_the_top": {"neighbours": {"N": {"count": 1, "shortest_Å": 2.16, "mean_Å": 2.16}, "O": {"count": 3, "shortest_Å": 2.02, "mean_Å": 2.11}, "Ta": {"count": 6, "shortest_Å": 2.46, "mean_Å": 2.95}}, "charge_e": 0.81, "volume_Å³": 6.6, "moment_μB": 0.0}, "moving_most_across_the_top": "the guest", "at_the_end": {"neighbours": {"N": {"count": 3, "shortest_Å": 2.23, "mean_Å": 2.32}, "O": {"count": 2, "shortest_Å": 2.25, "mean_Å": 2.3}, "Ta": {"count": 10, "shortest_Å": 2.88, "mean_Å": 3.12}}, "charge_e": 0.81, "volume_Å³": 6.8, "moment_μB": 0.0}, "jump_Å": 4.23, "neighbours_left_behind": 12, "other_atoms_that_moved_over_1_Å": [], "band": [[0.0, 0.0], [0.6, 0.62], [1.4, 2.42], [2.2, 3.0], [2.8, 2.68], [3.3, 2.06], [3.8, 1.34], [4.2, 0.96]], "other_bands'_tops_eV": ["3.00", "4.30 (unfinished)"], "moved_with_spin": false, "rise_in_the_cell's_pressure_from_start_to_top_GPa": 0.91}, "notes_on_the_results": {"doubts": ["The host settled by 1.3 eV around this guest, so its cell is no longer quite the one that other guests met."]}}, {"cell": 2, "doubts": ["Some of these results are doubtful; see the notes after them."], "barrier_eV": {"RPBE": 2.11}, "end_over_start_eV": {"PBEsol": 2.15, "RPBE": 1.98}, "log10_of_the_hop's_rate_per_s": {"100 °C": {"r²SCAN": -18.8, "PBEsol": -17.5, "RPBE": -15.6, "spread": 3.2}, "400 °C": {"r²SCAN": -4.4, "PBEsol": -3.7, "RPBE": -2.6, "spread": 1.8}}, "in_r²SCAN": {"start's_distance_from_the_void_Å": 5.3, "at_the_start": {"neighbours": {"O": {"count": 7, "shortest_Å": 2.25, "mean_Å": 2.51}, "Ta": {"count": 10, "shortest_Å": 3.1, "mean_Å": 3.43}}, "charge_e": 0.88, "volume_Å³": 7.8, "moment_μB": 0.0}, "host_atoms_displaced_over_1_Å_at_the_start": {"O": 2, "Ta": 1}, "rise_in_the_cell's_pressure_on_insertion_GPa": 0.33, "estimated_change_at_a_relaxed_volume_eV": {"solution_energy": 0.01, "barrier": 0.0}, "at_the_top": {"neighbours": {"O": {"count": 4, "shortest_Å": 2.06, "mean_Å": 2.19}, "Ta": {"count": 8, "shortest_Å": 2.59, "mean_Å": 3.17}}, "charge_e": 0.83, "volume_Å³": 7.1, "moment_μB": 0.0, "atoms_near": "O 1.77 0.16 1.05; O -1.43 1.39 0.80; O -1.17 0.19 -1.83; O 0.20 2.20 -0.85; Ta -1.40 -1.68 -1.39; Ta 1.21 2.21 0.97; O 0.54 -2.47 -1.38; N -0.02 -1.71 2.33; Ta 1.12 -2.58 0.77; Ta -1.88 2.01 -1.17; N -2.62 -1.44 0.21; Ta -2.88 0.14 1.71; N 2.80 -1.88 -0.34; Ta 3.56 -0.03 -0.01; Ta -1.68 -2.79 1.52"}, "moving_most_across_the_top": "the guest", "at_the_end": {"neighbours": {"N": {"count": 2, "shortest_Å": 2.35, "mean_Å": 2.51}, "O": {"count": 3, "shortest_Å": 2.02, "mean_Å": 2.18}, "Ta": {"count": 8, "shortest_Å": 2.69, "mean_Å": 3.0}}, "charge_e": 0.81, "volume_Å³": 6.5, "moment_μB": 0.0}, "jump_Å": 2.99, "neighbours_left_behind": 11, "other_atoms_that_moved_over_1_Å": [], "band": [[0.0, 0.0], [0.2, 0.09], [0.5, 0.39], [0.9, 1.01], [1.2, 1.51], [1.6, 2.06], [1.9, 2.28], [2.3, 2.36], [2.7, 2.3], [3.0, 2.25]], "other_bands'_tops_eV": ["2.36", "3.68 (unfinished)"], "moved_with_spin": false, "rise_in_the_cell's_pressure_from_start_to_top_GPa": 1.38}, "notes_on_the_results": {"doubts": ["The guest was still finding lower places when its search ended, so fewer ways out of the last were tried.", "The host settled by 0.6 eV around this guest, so its cell is no longer quite the one that other guests met."]}}, {"cell": 3, "solution_energy_eV": {"r²SCAN": -1.62, "PBEsol": -1.53, "RPBE": -1.14}, "barrier_eV": {"r²SCAN": 4.92, "PBEsol": 4.97, "RPBE": 4.47}, "top_over_the_element_eV": {"r²SCAN": 3.29, "PBEsol": 3.44, "RPBE": 3.34}, "end_over_start_eV": {"r²SCAN": 4.57, "PBEsol": 4.6, "RPBE": 4.16}, "log10_of_the_hop's_rate_per_s": {"100 °C": {"r²SCAN": -53.5, "PBEsol": -54.3, "RPBE": -47.5, "spread": 6.8}, "400 °C": {"r²SCAN": -23.7, "PBEsol": -24.1, "RPBE": -20.3, "spread": 3.8}}, "in_r²SCAN": {"start's_distance_from_the_void_Å": 0.9, "at_the_start": {"neighbours": {"N": {"count": 2, "shortest_Å": 2.38, "mean_Å": 2.57}, "O": {"count": 3, "shortest_Å": 2.43, "mean_Å": 2.51}, "Ta": {"count": 7, "shortest_Å": 3.25, "mean_Å": 3.49}}, "charge_e": 0.89, "volume_Å³": 9.3, "moment_μB": 0.0, "atoms_near": "N -1.07 1.81 1.09; O -1.47 -1.86 -0.54; O -0.05 0.83 -2.30; O -1.24 -1.05 2.09; N 0.78 -2.59 0.54; O 1.92 2.33 -0.26; O -0.01 -1.78 -2.65; Ta 1.56 -2.48 -1.39; Ta -2.29 0.72 2.26; Ta 0.42 3.28 0.90; N 2.65 -0.81 -2.03; Ta -1.16 -2.97 1.30; Ta -1.48 -0.45 -3.18; O 2.28 1.75 2.13"}, "host_atoms_displaced_over_1_Å_at_the_start": {}, "rise_in_the_cell's_pressure_on_insertion_GPa": 0.02, "estimated_change_at_a_relaxed_volume_eV": {"solution_energy": 0.0, "barrier": -0.21}, "at_the_top": {"neighbours": {"N": {"count": 1, "shortest_Å": 2.56, "mean_Å": 2.56}, "O": {"count": 3, "shortest_Å": 2.01, "mean_Å": 2.14}, "Ta": {"count": 8, "shortest_Å": 2.59, "mean_Å": 3.2}}, "charge_e": 0.81, "volume_Å³": 7.4, "moment_μB": 0.0}, "moving_most_across_the_top": "the guest", "at_the_end": {"neighbours": {"N": {"count": 2, "shortest_Å": 2.21, "mean_Å": 2.35}, "O": {"count": 3, "shortest_Å": 2.04, "mean_Å": 2.25}, "Ta": {"count": 9, "shortest_Å": 2.73, "mean_Å": 3.13}}, "charge_e": 0.81, "volume_Å³": 6.5, "moment_μB": 0.0}, "jump_Å": 4.77, "neighbours_left_behind": 11, "other_atoms_that_moved_over_1_Å": ["Ta 2.0", "O 2.0"], "band": [[0.0, 0.0], [0.0, 0.79], [0.0, 0.85], [0.1, 1.01], [0.8, 1.2], [1.0, 1.92], [1.4, 2.2], [2.0, 3.14], [3.0, 4.34], [3.8, 4.83], [4.8, 4.53]], "other_bands'_tops_eV": ["5.24 (unfinished)", "5.34 (unfinished)"], "proposed_paths_that_gave_no_band": 1, "moved_with_spin": false, "rise_in_the_cell's_pressure_from_start_to_top_GPa": 3.35}}, {"cell": 3, "solution_energy_eV": {"r²SCAN": -1.6, "PBEsol": -1.47, "RPBE": -1.09}, "barrier_eV": {"r²SCAN": 5.49, "PBEsol": 5.38, "RPBE": 5.02}, "top_over_the_element_eV": {"r²SCAN": 3.89, "PBEsol": 3.91, "RPBE": 3.93}, "end_over_start_eV": {"r²SCAN": 5.33, "PBEsol": 5.13, "RPBE": 4.95}, "log10_of_the_hop's_rate_per_s": {"100 °C": {"r²SCAN": -61.3, "PBEsol": -59.8, "RPBE": -54.9, "spread": 6.4}, "400 °C": {"r²SCAN": -28.0, "PBEsol": -27.2, "RPBE": -24.4, "spread": 3.6}}, "in_r²SCAN": {"start's_distance_from_the_void_Å": 6.1, "at_the_start": {"neighbours": {"N": {"count": 2, "shortest_Å": 2.38, "mean_Å": 2.58}, "O": {"count": 3, "shortest_Å": 2.41, "mean_Å": 2.51}, "Ta": {"count": 7, "shortest_Å": 3.28, "mean_Å": 3.49}}, "charge_e": 0.89, "volume_Å³": 9.3, "moment_μB": 0.0, "atoms_near": "N -1.07 1.81 1.12; O -0.06 0.80 -2.28; O -1.48 -1.89 -0.54; O -1.21 -1.10 2.10; N 0.78 -2.61 0.52; O 1.91 2.31 -0.24; O 0.00 -1.80 -2.63; Ta 1.58 -2.51 -1.39; Ta -2.30 0.69 2.24; Ta -1.16 -2.97 1.25; Ta 0.43 3.28 0.92; N 2.67 -0.83 -2.03; Ta -1.45 -0.48 -3.20; O 2.28 1.74 2.15"}, "host_atoms_displaced_over_1_Å_at_the_start": {}, "rise_in_the_cell's_pressure_on_insertion_GPa": 0.06, "estimated_change_at_a_relaxed_volume_eV": {"solution_energy": 0.0, "barrier": -0.13}, "at_the_top": {"neighbours": {"N": {"count": 3, "shortest_Å": 2.04, "mean_Å": 2.3}, "O": {"count": 3, "shortest_Å": 1.9, "mean_Å": 2.19}, "Ta": {"count": 8, "shortest_Å": 2.45, "mean_Å": 3.04}}, "charge_e": 0.8, "volume_Å³": 5.9, "moment_μB": 0.0, "cell's_moment_μB": 0.6}, "moving_most_across_the_top": "the guest", "at_the_end": {"neighbours": {"N": {"count": 3, "shortest_Å": 2.06, "mean_Å": 2.23}, "O": {"count": 2, "shortest_Å": 1.99, "mean_Å": 2.0}, "Ta": {"count": 9, "shortest_Å": 2.51, "mean_Å": 3.05}}, "charge_e": 0.79, "volume_Å³": 5.6, "moment_μB": 0.0}, "jump_Å": 4.15, "neighbours_left_behind": 9, "other_atoms_that_moved_over_1_Å": [], "band": [[0.0, 0.0], [0.2, 0.58], [0.7, 0.69], [2.1, 3.39], [3.5, 5.47], [4.2, 5.25], [4.5, 4.66], [4.7, 4.72], [4.7, 4.9], [4.6, 5.14], [4.2, 5.32]], "band's_warnings": ["neb_end_point"], "other_bands'_tops_eV": ["5.98"], "proposed_paths_that_gave_no_band": 1, "moved_with_spin": false, "rise_in_the_cell's_pressure_from_start_to_top_GPa": 2.59}}], "run_times": ["a search for paths on the learned potential PET-MAD-S 1.6 (113 atoms): 2,323 s on 16 vCPUs (Intel Xeon).", "r²SCAN relaxations and elastic bands in our DFT code, for a guest in a void, 18 runs (113 atoms): 20 to 203 s each on one H100.", "searches for saddles and their ends with a learned potential, and not DFT, 9 runs (113 atoms): 20 to 67 s each on one shared H100.", "searches for lower electronic states, and single points in r²SCAN, PBEsol and RPBE, in our DFT code, 10 runs (112 to 113 atoms): 47 to 199 s each on one H100.", "a search for paths on the learned potential PET-MAD-S 1.6, 5 runs (113 atoms): 1,305 to 3,888 s each on 4 vCPUs (AMD EPYC).", "r²SCAN relaxation of an element's crystal in our DFT code (1 atoms): 10 s on 8 vCPUs (AMD EPYC).", "PBEsol relaxation of an element's crystal in our DFT code (1 atoms): 8 s on 8 vCPUs (AMD EPYC).", "RPBE relaxation of an element's crystal in our DFT code (1 atoms): 8 s on 8 vCPUs (AMD EPYC).", "searches for lower electronic states, and single points in r²SCAN, PBEsol and RPBE, in our DFT code, 2 runs (112 atoms): 53 to 59 s each on one H200."]}